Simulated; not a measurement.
{"material": "amorphous SiO₂/largely crystalline HfO₂ with an oxide layer of 75% Sn and 25% Al", "family": "dipole layers between amorphous silica and largely crystalline hafnia", "design": {"dopant": "Sn", "codopant": "Al", "share": 25}, "added_cations_1e14_per_cm2": {"Al": 1.81, "Sn": 5.44}, "method": "Learned potentials made this structure. NEP89 quenched the two films, and PET-MAD relaxed them, and then, with every mass set to 25 u, melted the middle of the stack at 5000 K, held it at 3200 K for 4.5 ps, cooled it to 1400 K in 9 ps and then to 100 K, and relaxed it. r²SCAN at 500 eV (PAW, Γ point, dipole correction) then relaxed it for up to 12 steps, towards 0.12 eV/Å. Atoms tagged 0 stayed where the potentials put them, and those tagged 2 moved as one body. The undoped stacks' and crystalline oxides' values were calculated beforehand in the DFT code, with the same PAW files. A threshold shift is the vacuum step of a blank, which is the same stack with a layer of HfO₂, less this stack's.", "check_against_measurements": "This method missed its check: for six elements, differences between mean shifts were 0.32 V off, where 0.25 was allowed and predicting no change gives 0.44. That supports a large change's direction, and not its size. The other quantities are unchecked. Measured with Al alone, in other stacks: +40 mV for each 10¹⁴/cm² (Suarez-Segovia et al., IEEE Electron Device Letters), and +0.12 V for 0.56 nm of its oxide (Zheng et al., IEEE Transactions on Electron Devices, 2022). No measured shift was compared for Sn.", "limits": "There is no silicon channel, gate metal or fixed charge, and the layer was put at the interface by hand. The potentials have no explicit long-range electrostatics. PET-MAD's energies favour large dipoles more than r²SCAN's do, so it probably exaggerates differences between layers. The slab's free faces can set its gap. The melt's height is fixed by an assumed volume for each oxide, which the added thickness mostly repeats.", "note": "This is one small glass. Its step scatters from glass to glass by 0.6 to 1.2 V, depending on the layer, so only the mean of many is a prediction. A state's shares are as the DFT code divides it among the atoms, and another division would give other shares.", "zero_of_the_shifts": "The blank only adds HfO₂ to HfO₂, which should shift nothing, yet its vacuum step lies 0.26 ± 0.05 V from that of the stack with no layer, for an unknown cause. So the zero of these shifts is unsure by about that much, and those from the blank were mostly more negative than the measured ones.", "threshold_shift_of_all_cells_V": {"mean": 0.015, "standard_error": 0.067, "cells": 117, "mean_from_the_stack_with_no_layer": 0.282}, "r2SCAN": {"vacuum_step_hafnia_less_silica_eV": -1.092, "slab_gap_eV": 2.604, "highest_filled_state_shares": {"Si": 0.0, "O": 0.96, "Hf": 0.04, "Sn": 0.0, "Al": 0.0}, "lowest_empty_state_shares": {"Si": 0.02, "O": 0.57, "Hf": 0.03, "Sn": 0.37, "Al": 0.01}, "threshold_shift_V": -0.513, "largest_force_left_eV_per_angstrom": 0.078, "dopants": {"Al": {"effective_coordination_number": 3.88, "oxygen_bond_angstrom": 1.755, "share_of_its_oxygens_on_Si": 0.5, "share_of_its_oxygens_on_Hf": 0.38}, "Sn": {"effective_coordination_number": 4.45, "oxygen_bond_angstrom": 1.998, "share_of_its_oxygens_on_Si": 0.35, "share_of_its_oxygens_on_Hf": 0.57}}, "Si_O_Si_bridges": 40, "oxygens_on_one_Si": 16, "O_O_bonds": 0}, "structure_from_the_learned_potentials": {"cell_angstrom": [10.5, 10.5, 29.0], "elements": "Si Si O O Si O O Si O Si Si Si O O O O Si Si O O O O Si O O O O O Si O Si O O O O O Si O Si O Si O O O O O O O O O Si O Si Si Si Si O Si O O O O O Si Si O O O O O O Si O Hf O Hf O O O O O O O O O Hf O Hf Hf O O O O O O Hf Hf O Hf Hf O O O O O O Hf Hf O Hf Hf Hf O O Hf O Hf O O Hf O Hf O O Hf Hf O Hf O O O O O O Hf O O O O Hf O Hf O O Sn Al O O O O O O O O O Sn O Sn O Sn O Al Sn O O O Sn", "tags": "01100001000110100010110101011010010101101011100000010111000111101101010122212111112121121221121211112112222111212221222222221211222111221122111111111111111111111111111", "positions_angstrom": [[4.136, 7.156, 6.242], [4.372, 0.016, 12.532], [7.55, 2.608, 11.103], [8.192, 3.64, 8.561], [0.783, 10.255, 5.894], [3.46, 0.611, 8.927], [5.888, 6.121, 8.461], [4.833, 5.924, 11.351], [10.328, 5.417, 7.839], [1.398, 2.364, 6.388], [1.23, 7.497, 5.814], [7.785, 5.707, 11.637], [4.578, 8.95, 12.619], [1.045, 3.868, 5.964], [2.569, 2.732, 10.007], [9.166, 0.664, 8.76], [3.33, 0.616, 7.319], [4.938, 7.411, 8.858], [6.293, 5.266, 11.213], [4.761, 0.127, 6.78], [3.73, 0.41, 14.028], [0.296, 8.241, 16.517], [5.347, 4.935, 7.439], [3.171, 0.542, 11.549], [4.253, 4.158, 8.348], [8.216, 5.266, 13.136], [7.31, 9.97, 6.996], [1.237, 6.418, 9.864], [9.185, 8.058, 10.839], [4.71, 5.647, 6.123], [8.574, 3.415, 10.109], [0.608, 2.029, 7.769], [0.932, 1.259, 5.259], [1.056, 0.606, 9.979], [3.703, 7.352, 7.801], [3.748, 4.826, 10.888], [5.804, 9.42, 7.064], [5.131, 2.664, 10.343], [9.47, 9.082, 16.211], [8.168, 1.87, 6.614], [10.479, 1.496, 9.171], [9.794, 10.191, 6.491], [5.243, 2.348, 18.373], [5.725, 0.813, 12.103], [2.334, 7.24, 12.225], [0.265, 6.257, 5.37], [1.03, 7.616, 7.443], [5.348, 8.243, 5.996], [2.071, 10.156, 6.913], [5.714, 8.797, 8.568], [7.937, 3.423, 6.987], [10.002, 2.666, 10.169], [8.584, 0.428, 7.238], [2.581, 1.108, 10.171], [3.921, 3.604, 9.837], [1.129, 6.501, 11.505], [6.418, 3.913, 6.81], [10.377, 4.962, 6.277], [2.784, 7.264, 5.386], [4.622, 7.241, 10.431], [10.327, 7.449, 11.815], [8.807, 4.912, 10.666], [9.749, 0.246, 16.342], [0.256, 6.779, 8.608], [6.029, 2.361, 11.664], [7.824, 7.282, 11.269], [2.973, 2.084, 6.69], [9.574, 7.73, 9.278], [0.846, 8.879, 5.043], [0.826, 5.018, 12.109], [8.918, 4.305, 6.032], [1.444, 3.25, 18.142], [3.628, 0.378, 23.893], [10.248, 7.375, 22.429], [6.114, 2.126, 22.129], [8.78, 5.581, 19.644], [6.112, 5.625, 22.136], [4.914, 0.482, 20.173], [0.232, 9.318, 18.741], [4.686, 5.447, 18.146], [4.59, 3.899, 20.37], [10.124, 5.754, 18.248], [0.863, 9.124, 22.137], [9.94, 3.948, 20.362], [0.86, 5.626, 22.142], [0.778, 7.338, 18.303], [2.082, 0.483, 15.995], [2.335, 2.126, 23.521], [6.048, 0.482, 18.325], [8.876, 3.874, 23.898], [8.837, 2.131, 21.933], [8.96, 8.818, 14.685], [9.946, 0.439, 20.426], [3.59, 2.133, 21.937], [7.682, 7.541, 19.716], [10.248, 3.876, 22.426], [3.716, 2.136, 19.803], [2.691, 3.024, 13.633], [8.875, 1.839, 15.472], [9.071, 2.208, 19.812], [6.113, 9.125, 22.134], [5.212, 4.554, 15.765], [7.882, 0.507, 19.047], [3.588, 9.124, 21.94], [3.626, 3.875, 23.895], [8.834, 5.625, 21.941], [2.334, 5.624, 23.526], [3.712, 9.014, 19.748], [2.386, 7.399, 19.582], [9.021, 9.187, 19.79], [2.334, 9.124, 23.524], [1.447, 0.274, 18.062], [8.877, 0.378, 23.888], [8.875, 7.376, 23.899], [7.583, 9.124, 23.522], [10.089, 7.369, 20.249], [10.251, 0.376, 22.42], [6.435, 3.874, 23.947], [3.585, 5.625, 21.939], [7.585, 2.126, 23.518], [3.625, 7.375, 23.894], [5.001, 0.376, 22.423], [6.438, 0.378, 23.947], [1.185, 3.874, 23.953], [3.559, 5.645, 19.826], [7.583, 5.624, 23.524], [7.392, 5.688, 17.933], [6.348, 3.959, 17.641], [1.188, 0.377, 23.947], [1.185, 7.378, 23.957], [6.435, 7.376, 23.95], [0.647, 0.247, 13.258], [2.419, 0.274, 19.821], [10.239, 2.868, 14.409], [4.997, 3.875, 22.422], [8.837, 9.122, 21.939], [2.115, 4.145, 19.328], [4.738, 7.282, 20.353], [0.863, 2.127, 22.134], [4.998, 7.373, 22.423], [4.626, 6.13, 12.977], [4.122, 6.271, 16.352], [0.05, 5.819, 15.025], [0.17, 2.19, 18.423], [6.743, 7.591, 17.958], [1.433, 5.351, 15.896], [2.996, 9.389, 17.743], [5.596, 7.574, 16.385], [2.218, 6.363, 17.145], [7.663, 3.589, 19.237], [2.607, 2.072, 18.068], [2.92, 5.41, 14.877], [3.465, 8.019, 15.013], [1.263, 3.816, 16.677], [8.147, 0.965, 13.934], [3.823, 9.793, 15.863], [8.991, 9.6, 11.32], [1.852, 1.402, 14.228], [8.345, 8.761, 17.409], [4.268, 4.175, 14.007], [5.523, 9.068, 18.702], [3.619, 7.652, 13.276], [9.31, 10.056, 13.193], [7.499, 2.755, 16.517], [5.653, 3.268, 12.953], [5.476, 0.15, 16.454], [10.063, 4.705, 13.562]]}, "structure_after_r2SCAN": {"cell_angstrom": [10.5, 10.5, 29.0], "elements": "Si Si O O Si O O Si O Si Si Si O O O O Si Si O O O O Si O O O O O Si O Si O O O O O Si O Si O Si O O O O O O O O O Si O Si Si Si Si O Si O O O O O Si Si O O O O O O Si O Hf O Hf O O O O O O O O O Hf O Hf Hf O O O O O O Hf Hf O Hf Hf O O O O O O Hf Hf O Hf Hf Hf O O Hf O Hf O O Hf O Hf O O Hf Hf O Hf O O O O O O Hf O O O O Hf O Hf O O Sn Al O O O O O O O O O Sn O Sn O Sn O Al Sn O O O Sn", "tags": "01100001000110100010110101011010010101101011100000010111000111101101010122212111112121121221121211112112222111212221222222221211222111221122111111111111111111111111111", "positions_angstrom": [[4.136, 7.156, 6.242], [4.459, 0.177, 12.485], [7.607, 2.758, 11.135], [8.192, 3.64, 8.561], [0.783, 10.255, 5.894], [3.46, 0.611, 8.927], [5.888, 6.121, 8.461], [4.913, 6.004, 11.34], [10.328, 5.417, 7.839], [1.398, 2.364, 6.388], [1.23, 7.497, 5.814], [7.878, 5.784, 11.629], [4.663, 9.114, 12.513], [1.045, 3.868, 5.964], [2.6, 2.796, 9.992], [9.166, 0.664, 8.76], [3.33, 0.616, 7.319], [4.938, 7.411, 8.858], [6.376, 5.359, 11.22], [4.761, 0.127, 6.78], [3.846, 0.611, 13.97], [0.432, 8.646, 16.372], [5.347, 4.935, 7.439], [3.234, 0.699, 11.538], [4.253, 4.158, 8.348], [8.352, 5.316, 13.108], [7.31, 9.97, 6.996], [1.303, 6.46, 9.814], [9.262, 8.126, 10.85], [4.71, 5.647, 6.123], [8.624, 3.499, 10.101], [0.608, 2.029, 7.769], [0.932, 1.259, 5.259], [1.073, 0.656, 9.99], [3.703, 7.352, 7.801], [3.815, 4.91, 10.893], [5.804, 9.42, 7.064], [5.183, 2.769, 10.375], [9.6, 9.483, 16.075], [8.168, 1.87, 6.614], [10.475, 1.508, 9.17], [9.794, 10.191, 6.491], [5.474, 2.994, 18.23], [5.822, 0.962, 12.105], [2.429, 7.391, 12.132], [0.265, 6.257, 5.37], [1.03, 7.616, 7.443], [5.348, 8.243, 5.996], [2.071, 10.156, 6.913], [5.714, 8.797, 8.568], [7.937, 3.423, 6.987], [10.023, 2.7, 10.155], [8.584, 0.428, 7.238], [2.597, 1.174, 10.154], [3.954, 3.666, 9.859], [1.244, 6.597, 11.443], [6.418, 3.913, 6.81], [10.377, 4.962, 6.277], [2.784, 7.264, 5.386], [4.662, 7.306, 10.428], [10.412, 7.486, 11.791], [8.876, 5.015, 10.604], [9.838, 0.649, 16.101], [0.256, 6.779, 8.608], [6.094, 2.516, 11.699], [7.905, 7.372, 11.319], [2.973, 2.084, 6.69], [9.601, 7.743, 9.288], [0.846, 8.879, 5.043], [0.992, 5.113, 12.065], [8.918, 4.305, 6.032], [1.696, 3.785, 18.028], [3.918, 1.015, 23.734], [10.537, 8.013, 22.27], [6.404, 2.764, 21.97], [9.019, 6.188, 19.49], [6.401, 6.262, 21.977], [5.192, 1.158, 20.018], [0.404, 9.926, 18.512], [4.929, 5.993, 18.007], [4.897, 4.535, 20.221], [10.36, 6.372, 18.107], [1.152, 9.761, 21.978], [10.212, 4.56, 20.195], [1.15, 6.264, 21.983], [1.026, 7.952, 18.215], [2.258, 0.828, 15.938], [2.624, 2.764, 23.362], [6.301, 1.146, 18.16], [9.166, 4.512, 23.739], [9.127, 2.768, 21.774], [9.047, 9.138, 14.575], [10.22, 1.04, 20.265], [3.88, 2.77, 21.778], [7.935, 8.121, 19.619], [10.537, 4.513, 22.267], [3.968, 2.803, 19.646], [2.799, 3.299, 13.684], [8.932, 2.191, 15.292], [9.34, 2.813, 19.674], [6.402, 9.762, 21.975], [5.427, 5.034, 15.647], [8.14, 1.118, 18.898], [3.878, 9.761, 21.781], [3.915, 4.513, 23.736], [9.124, 6.262, 21.782], [2.623, 6.262, 23.367], [3.979, 9.617, 19.628], [2.64, 7.974, 19.511], [9.239, 9.814, 19.637], [2.623, 9.762, 23.365], [1.704, 0.854, 17.981], [9.166, 1.016, 23.729], [9.164, 8.013, 23.74], [7.872, 9.761, 23.363], [10.363, 8.015, 20.088], [10.54, 1.013, 22.262], [6.725, 4.512, 23.788], [3.875, 6.262, 21.78], [7.874, 2.764, 23.359], [3.915, 8.012, 23.735], [5.29, 1.014, 22.264], [6.727, 1.015, 23.788], [1.475, 4.511, 23.794], [3.821, 6.25, 19.695], [7.872, 6.262, 23.365], [7.583, 6.317, 17.774], [6.607, 4.532, 17.498], [1.477, 1.014, 23.788], [1.474, 8.015, 23.798], [6.724, 8.014, 23.791], [0.775, 0.502, 13.14], [2.706, 0.86, 19.691], [10.426, 3.138, 14.367], [5.286, 4.513, 22.263], [9.126, 9.759, 21.78], [2.422, 4.627, 19.236], [5.045, 7.865, 20.154], [1.152, 2.765, 21.975], [5.287, 8.011, 22.264], [4.715, 6.307, 12.94], [4.284, 6.728, 16.227], [0.179, 6.242, 14.874], [0.454, 2.705, 18.329], [6.869, 8.18, 17.925], [1.546, 5.904, 15.835], [3.184, 9.825, 17.673], [5.559, 8.264, 16.429], [2.43, 6.874, 17.063], [7.949, 4.217, 19.066], [2.877, 2.634, 17.874], [3.046, 5.775, 14.826], [3.582, 8.353, 14.898], [1.395, 4.382, 16.61], [8.269, 1.313, 13.713], [4.074, 10.089, 15.825], [9.121, 9.688, 11.273], [1.974, 1.631, 14.156], [8.473, 9.281, 17.282], [4.365, 4.444, 14.022], [5.801, 9.749, 18.64], [3.691, 7.847, 13.191], [9.421, 10.35, 13.082], [7.647, 3.144, 16.451], [5.695, 3.428, 12.982], [5.59, 0.715, 16.351], [10.247, 4.959, 13.542]]}, "run_times": ["melt and quench of 2 cells with the learned potential PET-MAD, 64 runs (167 atoms): 3,048 to 6,376 s each on 4 vCPUs (AMD EPYC, Intel Xeon).", "r²SCAN relaxation, 128 runs (167 atoms): 121 to 1,069 s each on 16 vCPUs (AMD EPYC, Intel Xeon).", "HSE06 single point, 2 runs (167 atoms): 649 to 962 s each on 16 vCPUs (Intel Xeon)."]}